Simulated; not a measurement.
{"formula": "RbNaTiO3", "space_group": "C2/c", "property": "large polarons", "method": {"name": "r²SCAN, by Fröhlich's model and Feynman's solution of it, from the band masses, the Born charges and the vibrations at Γ", "program": "dft", "known_error": "In our tests on six simple semiconductors and halides, the electrons' coupling lay within 20% of the value that follows from measurements in five (listed by Devreese, arXiv:cond-mat/0004497) and was half of it in CuCl (whose measured phonon we took from memory), and holes, edges of d or f bands and compounds of Pb, Bi or Po weren't tested."}, "notes": ["Masses are in electron masses, at the polar phonons' energy from each band edge, and α is the Fröhlich coupling. The model leaves out short-range forces, which can trap a carrier whatever its α.", "Here k is in the reciprocal vectors of the cell that is given.", "The remaining notes are on the crystal's structure and ground state.", "In a wide-gap oxide of Ti, V, Nb, Ta, Mo or W, the gap in r²SCAN is typically 0 to 15% below the measured edge of absorption, by our tests."], "structure": {"cell": {"a": 5.879, "b": 10.965, "c": 5.54, "beta": 92.3}, "sites": [["Rb", "4e", 0, 0.2326, 0.25], ["Na", "4e", 0, 0.9244, 0.25], ["Ti", "4e", 0, 0.5517, 0.25], ["O", "4e", 0, 0.7118, 0.25], ["O", "8f", 0.2146, 0.4924, 0.4985]], "relaxed_in": "r²SCAN", "starting_structure": "a calculated one from the Materials Project"}, "values": {"electron_frohlich_coupling": 5.17, "electron_polaron_binding_meV": 305, "electron_polaron_mass_m_e": null, "hole_frohlich_coupling": 7.02, "hole_polaron_binding_meV": null, "hole_polaron_mass_m_e": null, "mean_longitudinal_polar_phonon_meV": 56}, "ground_state": {"method": "r²SCAN", "program": "dft", "energy_above_hull_meV_per_atom": 0, "magnetic_order": "none"}, "notes_on_the_results": {"notes": ["ε∞ is 3.20 and ε₀ is 9.91, and 1/ε∞ − 1/ε₀, as a mean over directions, is 0.208. The longitudinal polar modes that screen most lie between 15 and 102 meV. One mean stands for them only roughly.", "Electrons, at Γ: the conductivity mass is 2.3, and α uses ⟨√m⟩² = 2.2. Summed over the polar modes, α is 5.17, and with a mean phonon of 55 meV the length √(ħ/2mω) is 5.6 Å. The polaron is bound by 305 meV, and its mass is 11. With the band's anisotropy, the coupling adds to the polaron's mass, to first order, as α = 5.71 would in a round band. By direction and band, the masses run from about 1.2 to 6.5 or more, so one mass stands for them only roughly. The polaron's mass counts as no value, since at so strong a coupling it rises steeply with any error in α, and the carrier may trap itself.", "Holes, at the zone-boundary point k = (0, 1, 0): the conductivity mass is 3.4, and α uses ⟨√m⟩² = 4.0. Summed over the polar modes, α is 7.02, and with a mean phonon of 53 meV the length √(ħ/2mω) is 4.2 Å. The polaron is bound by 432 meV, and its mass is 79. With the band's anisotropy, the coupling adds to the polaron's mass, to first order, as α = 9.16 would in a round band. By direction and band, the masses run from about 1.5 to 15 or more, so one mass stands for them only roughly. The polaron's binding and mass count as no value, since so strongly coupled a carrier may well trap itself and hop, which a large polaron's model doesn't describe. Many carriers would lie further from the edge than the band was followed, so the conductivity mass and the polaron's mass are rough.", "Each band within 0.12 eV of an edge is calculated out to 0.4 Å⁻¹ from it, and interpolated smoothly between the calculated directions. The conductivity mass is from the carriers' mean squared speed in those bands, by Boltzmann's weights. Their kT is set to two fifths of the phonons' energy, so that a parabolic band's current would be carried at that energy.", "For the coupling and the range of masses, a band is taken as a parabola in each direction, which understates α and the polaron's mass where it flattens further out. Where it doesn't reach the phonons' energy, the parabola is fitted where it comes nearest to that, and is rough. In the coupling, a split-off band counts by its Boltzmann factor at 300 K, or is left out if it's over 0.04 eV away and flat in some direction. A polaron's mass is the conductivity mass times the factor that Feynman's whole solution gives for the ellipsoid that best fits its band."]}, "run_times": {"this_property": ["r²SCAN DFPT Γ-point phonons, permittivity and Born charges with their ground state (12 atoms, 60 k-points, further k-points of its own for the field's response): 4 s on one H100 GPU.", "r²SCAN single point with band energies, 2 runs (12 atoms, 60 k-points, bands at 105 k-points): 7 to 8 s each on 16 vCPUs (AMD EPYC).", "r²SCAN single point with band energies, 2 runs (12 atoms, 60 k-points, bands at 8 k-points): 8 s each on 4 vCPUs (AMD EPYC).", "r²SCAN single point with band energies, 4 runs (12 atoms, 60 k-points): from 8 s (bands at 8 k-points) to 42 s (bands at 169 k-points) on 4 vCPUs (Intel Xeon), summing to 89 s.", "Together these used 11 vCPU-minutes and 4 s of an H100."]}}